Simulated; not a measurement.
{"formula": "Mg2Pt5Si3", "space_group": "Cmc2_1", "property": "plasma frequency and Fermi velocity", "method": {"name": "r²SCAN", "program": "The DFT code and BoltzTraP2 26.3.1", "known_error": "In our tests on 28 metals, its plasma frequencies missed the measured ones by 13% in the median and were mostly too high, most of all in the magnets Fe and FeSn, at 1.7 and 2.6 times the measured."}, "notes": ["BoltzTraP2 interpolated the bands from 159 irreducible k-points. The sums over the Fermi surface are at 300 K, without spin–orbit coupling. The plasma frequency is Drude's, unscreened. All electrons are taken to have one mean free path λ, which isn't calculated. Correlations that make electrons heavier are left out."], "values": {"plasma_frequency_eV": 3.22, "rms_fermi_velocity_1e5_m_per_s": 4.75, "resistivity_times_mean_free_path_1e-16_ohm_m2": 24.1, "lowest_plasma_frequency_eV": 2.29, "highest_plasma_frequency_eV": 3.7, "resistivity_times_mean_free_path_along_best_axis_1e-16_ohm_m2": 18.8, "resistivity_times_mean_free_path_along_worst_axis_1e-16_ohm_m2": 42.7}, "structure": {"cell": {"a": 3.937, "b": 23.729, "c": 6.527}, "sites": [["Mg", "4a", 0, 0.0211, 0], ["Mg", "4a", 0, 0.3193, 0.1078], ["Pt", "4a", 0, 0.1, 0.6097], ["Pt", "4a", 0, 0.2028, 0.8944], ["Pt", "4a", 0, 0.2115, 0.3367], ["Pt", "4a", 0, 0.3817, 0.4864], ["Pt", "4a", 0, 0.4525, 0.8319], ["Si", "4a", 0, 0.1146, 0.2351], ["Si", "4a", 0, 0.2765, 0.6233], ["Si", "4a", 0, 0.4534, 0.2046]], "relaxed_in": "r²SCAN", "starting_structure": "a calculated one from the Alexandria database"}, "ground_state": {"method": "r²SCAN", "program": "dft", "energy_above_hull_meV_per_atom": 56, "magnetic_order": "none"}, "notes_on_the_results": {"notes": ["The plasma frequency is 3.70 eV along a, 3.48 along c and 2.29 along b, with a root mean square of 3.22. On their own k-mesh, these sums have 0.27 states per eV and atom at the Fermi level.", "The resistivity times λ is 18.8 × 10⁻¹⁶ Ω m² along a, 20.8 along c and 42.7 along b, with a harmonic mean of 24.1."]}, "run_times": {"this_property": ["r²SCAN single point with band energies, 3 runs (20 atoms, 144 k-points): from 19 s (bands at 62 k-points) to 61 s (bands at 320 k-points) on 16 vCPUs, summing to 2.2 min.", "BoltzTraP2, band interpolation and Boltzmann transport, 2 runs (20 atoms, 9 bands): 5 s (62 irreducible k-points) and 5 s (159 irreducible k-points) on 4 vCPUs (Intel Xeon).", "Together these used 35 vCPU-minutes."]}}